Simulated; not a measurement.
{"formula": "ScTi2Se4", "space_group": "C2/m", "property": "relaxed structure and formation energy", "method": {"name": "r²SCAN", "program": "dft", "known_error": "On compounds other than oxides and halides in our tests, it missed measured formation enthalpies by 0.06 eV per atom and volumes by 1.6% on average. Its competing phases and elements may have used any of our builds. Put on one zero, their energies agreed within 0.13 meV per atom in nine of ten, but about one magnetic run in fifty ended in another state."}, "notes": ["A learned potential took the relaxation's first steps, and DFT finished it. No distortion of lower symmetry was looked for, except any that an order of spins or orbitals brings, so the crystal may be unstable against one.", "The hull is built from a list of measured and predicted phases of these elements, in the same method. Most of those were relaxed by a learned potential and then loosely by DFT, which in a few left the potential's cell as it was.", "In our tests the cohesive energies of 22 transition metals missed by 0.4 eV per atom on average, and a compound carries its elements' errors in proportion.", "The states at the Fermi level are averaged over about 0.1 eV.", "A label such as Se1 counts that element's sites, in the structure's order.", "Our list of phases has no other structure of this formula, so none was compared.", "Without a U, r²SCAN can turn an insulating sulfide or selenide with moments into a metal, as r²SCAN did GaV₄S₈ in our tests, though most such metals had no gap in HSE06 either.", "r²SCAN can give a metal moments that are too large, or that the real one lacks, and can choose the wrong order."], "values": {"formation_energy_eV_per_atom": -1.552, "energy_above_hull_meV_per_atom": 18, "cohesive_energy_eV_per_atom": 4.91, "band_gap_eV": 0.0, "states_at_fermi_level_per_eV_per_atom": 0.31, "unenhanced_sommerfeld_coefficient_mJ_per_K2_per_mol_of_atoms": 0.73, "density_g_per_cm3": 5.05, "volume_Å3_per_atom": 21.43, "magnetic_order": "antiferromagnetic", "kind_of_order_is_decided_in_this_method": true, "net_moment_μB_per_formula_unit": 0.0, "dimensions_of_bonding": 3, "is_polar": false, "nearest_neighbours_Å": {"Ti–Se": 2.56, "Sc–Se": 2.69}, "neighbours": {"Sc": "6 Se (2 at 2.69 and 4 at 2.72 Å) and 2 Ti at 3.23 Å [ScSe₆ octahedron, angles 86 to 94°]", "Ti": "6 Se at 2.56 to 2.75 Å, 1 Sc at 3.23 Å and 2 Ti at 3.30 Å [TiSe₆ octahedron, angles 80 to 100°]", "Se1": "3 Ti (1 at 2.56 and 2 at 2.57 Å) and 1 Sc at 2.69 Å", "Se2": "3 Ti (2 at 2.71 and 1 at 2.75 Å) and 2 Sc at 2.72 Å"}, "shortest_distances_of_other_pairs_Å": {"Sc–Sc": 3.7}, "lowest_mixture_of_other_formulas": [{"formula": "Ti3Se4", "space_group": "P6_3/m", "share_of_atoms": 0.5, "formation_energy_eV_per_atom": -1.366, "structure_is_from": "the Materials Project"}, {"formula": "Sc2Se3", "space_group": "Fddd", "share_of_atoms": 0.357, "formation_energy_eV_per_atom": -1.97, "structure_is_from": "the Materials Project"}, {"formula": "TiSe", "space_group": "P-6m2", "share_of_atoms": 0.143, "formation_energy_eV_per_atom": -1.281, "structure_is_by_analogy": true}], "energy_above_that_mixture_meV_per_atom": 18}, "structure": {"cell": {"a": 13.939, "b": 3.698, "c": 6.466, "beta": 115.81}, "sites": [["Sc", "2a", 0, 0, 0], ["Ti", "4i", 0.2561, 0, 0.2948], ["Se", "4i", 0.1184, 0, 0.4578], ["Se", "4i", 0.3617, 0, 0.0204]], "relaxed_in": "r²SCAN", "before_relaxation": {"source": "a calculated one from the Alexandria database", "space_group": "C2/m", "cell": {"a": 14.059, "b": 3.623, "c": 6.423, "beta": 115.99}, "sites": [["Sc", "2a", 0, 0, 0], ["Ti", "4i", 0.2521, 0, 0.2933], ["Se", "4i", 0.118, 0, 0.4612], ["Se", "4i", 0.3614, 0, 0.0253]]}}, "notes_on_the_results": {"notes": ["Through its 6 Se, Sc shares faces with 2 Ti, edges with 2 Sc, and corners with 12 Ti. Through its 6 Se, Ti shares a face with 1 Sc, edges with 6 Ti, and corners with 6 Sc.", "The formation energy is relative to hcp Sc (ferromagnetic in r²SCAN, unlike the real metal; the moments lower that metal by about 40 meV per Sc atom), ω-Ti (lower in r²SCAN than its usual form) and trigonal Se."]}, "run_times": {"relaxation_and_ground_state": ["The learned potential PET-MAD, first guess at the structure, which DFT may not use (7 atoms): 12 s on 4 vCPUs (AMD EPYC).", "r²SCAN single point, 2 runs (7 atoms): 10 s (60 k-points, spin-polarised) and 10 s (288 k-points, light settings) on 4 vCPUs (AMD EPYC).", "r²SCAN single point, 21 runs (spin-polarised): from 8 s (7 atoms, 288 k-points, light settings) to 91 s (28 atoms, 144 k-points, light settings) on 16 vCPUs (AMD EPYC), summing to 8.9 min.", "r²SCAN relaxation, 3 runs (spin-polarised): from 17 s (7 atoms, 240 k-points, 6 steps) to 58 s (28 atoms, 72 k-points, 5 steps) on 16 vCPUs (AMD EPYC), summing to 1.9 min.", "r²SCAN single point with band energies (14 atoms, 384 k-points, bands at 232 k-points, spin-polarised): 83 s on 16 vCPUs (AMD EPYC).", "Together these used 3.3 vCPU-hours."]}}